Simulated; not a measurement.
{"formula": "Rb3PrTb2Te6", "space_group": "C2/m", "property": "effective masses", "method": {"name": "r²SCAN+rVV10 without spin–orbit coupling or phonons, as the bare bands' conductivity masses, averaged over each edge's carriers at 300 K", "program": "Our DFT code and BoltzTraP2 26.3.1", "known_error": "We have no test with 4f electrons in the core, and in our tests against HSE06 with spin–orbit coupling, r²SCAN's mean masses were 8% off for the electrons of 12 semiconductors and 13% off for the holes of nine, which were mostly too light."}, "notes": ["A carrier's mass is the harmonic mean over directions.", "The distance to the next band is the least at one k-point, among the states within 0.1 eV of the edge.", "Spin–orbit coupling on its heavy atoms can change the masses markedly.", "Real 4f levels, which are left out, can lie within the gap, and then take the place of a band edge.", "Coordinates of k are in the reciprocal axes of the conventional cell.", "The remaining notes are on the crystal's structure and ground state.", "Pr and Tb are calculated as trivalent, with their 4f electrons held in the core, so those moments and levels are left out. Their PAW files are pslibrary's, regenerated with an added f projector that was set by agreement with VASP.", "The gap in r²SCAN+rVV10 is typically 20 to 30% too narrow, by our tests.", "With spin–orbit coupling a gap in r²SCAN+rVV10 is usually too narrow, so it needn't be nearer the real one than the gap without.", "The ground state's values with spin–orbit coupling are our DFT code's without it, plus the changes that VASP finds in r²SCAN, since our DFT code can't add it with our PAW files that hold 4f electrons in the core."], "caution": "The crystal's structure or ground state is in some doubt; see the notes after the results.", "structure": {"cell": {"a": 7.869, "b": 13.63, "c": 8.841, "beta": 107.27}, "sites": [["Rb", "2a", 0, 0, 0], ["Rb", "4g", 0, 0.3361, 0], ["Pr", "2d", 0, 0.5, 0.5], ["Tb", "4h", 0, 0.1671, 0.5], ["Te", "4i", 0.2261, 0, 0.7039], ["Te", "8j", 0.2394, 0.3291, 0.7052]], "relaxed_in": "r²SCAN+rVV10", "starting_structure": "a calculated one from the Alexandria database"}, "values": {"electron_mass_mₑ": 0.49, "electron_masses_by_direction_mₑ": {"along b": 0.42, "along a": 0.43, "normal to the ab plane": 0.72}, "electron_density_of_states_mass_mₑ": 1.3, "effective_density_of_conduction_states_at_300_K_per_cm3": 3.8e+19, "conduction_bottom_at": "zone-boundary point k = (0, 1, 0)", "distance_to_the_next_conduction_band_eV": 0.2, "hole_mass_mₑ": 0.53, "hole_masses_by_direction_mₑ": {"along b": 0.38, "along a": 0.39, "normal to the ab plane": 2.4}, "hole_density_of_states_mass_mₑ": 1.0, "effective_density_of_valence_states_at_300_K_per_cm3": 2.7e+19, "valence_top_at": "Γ", "distance_to_the_next_valence_band_eV": 0.0}, "ground_state": {"method": "r²SCAN+rVV10", "program": "our DFT code", "energy_above_hull_meV_per_atom": 2, "magnetic_order_without_4f_moments": "none"}, "notes_on_the_results": {"notes": ["Two bands meet at the valence top, to within 5 meV.", "The remaining notes are on the crystal's structure and ground state.", "The ground state's band edges weren't searched for again with spin–orbit coupling, so its gap with that may be too wide."]}, "run_times": {"this_property": ["Our DFT code, r²SCAN+rVV10 single point with band energies, 6 runs (12 atoms, 3×3×3 k-mesh): from 11 s (bands at 38 k-points) to 42 s (bands at 261 k-points) on 16 vCPUs, summing to 2.6 min.", "BoltzTraP2, band interpolation and Boltzmann transport (12 atoms, 6 bands, 779 irreducible k-points): 23 s on 4 vCPUs (AMD EPYC).", "Together these used 43 vCPU-minutes."]}}